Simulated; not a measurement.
{"conductor": "NiSi (MnP type)", "space_group": "Pnma (62)", "shape": "a free-standing (010) film", "atoms_in_the_bare_cut's_repeat": "Ni14Si14", "cover_on_the_upper_face": "N", "nominal_thickness_nm_at_r²SCAN's_lattice": 1.17, "series": ["The (010) films of NiSi (MnP type), with N on the upper face", "Covers on the 1.17 nm (010) film of NiSi (MnP type)"], "about": "The ballistic conductance counts the channels that are open along the current, with the atoms at rest. It's the most that this perfect periodic structure could pass, with ideal contacts, and isn't a resistivity: a real line conducts far less once it's longer than a mean free path, and roughness can scatter its surface's states most.", "method": "Plane-wave PAW DFT in VASP, in r²SCAN, PBEsol and RPBE, at 450 eV, with the datasets N, Si and Ni, about 13 Å of vacuum and no dipole correction. The structure is r²SCAN's, and in PBEsol and RPBE it's scaled evenly to that method's own bulk volume, without being relaxed again. The self-consistent run, which gives the work function, has a Gaussian smearing of 0.06 eV, and k-points that span 60 Å or more. In its fixed potential we took the bands and their slopes at 162 k-points in r²SCAN. Our own script then continued each level linearly across its cell of that mesh, found the chemical potential at 300 K, and averaged the number of open channels over the electrons' energies. The bulk's values are calculated likewise, along the same direction. The nominal thickness is that of a layer that holds the conductor's atoms at the bulk's mean volume for an atom. The adsorption energy is over the bare film and half of a molecule of N2, at 0 K and with no zero-point energy, so a negative one binds. 1 fΩ m² is 10⁻¹⁵ Ω m², and one quantum is 77.5 µS.", "structure_found_by": "It's a flat cut through the crystal. It keeps r²SCAN's bulk lattice along its plane, in the shortest repeat. PBEsol relaxed all its atoms, both as cut and from a shaken start with no symmetry. The shaken one ended no lower, to within 9 meV, so r²SCAN then relaxed the other. Longer repeats and other packings weren't searched, so it needn't be the lowest form, and a real film might reconstruct or break up. One N atom in each repeat was then set on the upper face at 6 places in turn, and the whole film was shaken and relaxed in PBEsol. Those ended up to 1.54 eV apart, and r²SCAN relaxed the lowest, in any symmetry that it nearly had and that cost it no energy. Other coverages, other orders and starts beneath the face weren't tried. The cover has one atom in each repeat of the bare film, or 3.5 per nm². It's perfectly ordered, so it changes the bands but scatters nothing. Its atoms lie 5.1 Å apart, in rows that are 5.6 Å apart and run at 0° to [100] and 90° to [001]. r²SCAN's relaxation has 0.1 eV of smearing, and k-points that span 40 Å or more. With those it also tried a start with parallel moments and one with mixed signs. No moment of 0.1 μB stayed that lowers the cell by 3 meV, so the final runs start with no spin.", "tests": "Our sums gave free electrons' exact conductance within 1% in one, two and three dimensions, but they can miscount at a node or a small gap, usually upwards, unless the mesh there is very fine. Several metals' bulk conductances are within about 1% of those that a second code, our DFT code, gave by another method, and CoSi's and CuAl2's within 3%. A finer mesh moved most tested bulks' by at most about 1%. In seven films, of Cu, Ru, Mo, NiAl, MoP, CoSi and NbAs, a cutoff of 600 eV, 5 Å more vacuum, denser k-points or a finer mesh for the bands moved r²SCAN's conductance by at most 1.1%, its excess energy by 0.4% and its work function by 0.03 eV (0.7%). ", "lab_check": "The conductance hasn't been checked against measurements. The work functions missed our check, on 24 clean faces of ten elements, in films of 1.5 nm or more, against Derry, Kern and Worth's recommended values (as arXiv:1902.07811 quotes them). On average r²SCAN's were 0.28 eV (5.9%) off, PBEsol's 0.20 eV (4.2%) and RPBE's 0.41 eV (8.7%), mostly too low, where our mark was 5%. Their changes between faces were 38 to 43% off, against a mark of 35%, though about 89% had the right sign.", "results": {"r²SCAN": {"ballistic_conductance_along": {"[100]": {"in_quanta_of_2e2_over_h_per_nm_of_width": 6.76, "per_area_of_the_cross_section_per_fOhm_m2": 0.448, "the_bulk's_per_fOhm_m2": 0.647, "over_the_bulk's": 0.693, "over_the_bare_film's": 0.751, "quanta_with_the_chemical_potential_shifted_by_eV": {"-0.2": 6.88, "-0.1": 6.84, "+0.1": 7.34, "+0.2": 7.69}, "conductivity_over_the_bulk's_if_all_states_had_one_lifetime": 0.443}, "[001]": {"in_quanta_of_2e2_over_h_per_nm_of_width": 4.5, "per_area_of_the_cross_section_per_fOhm_m2": 0.298, "the_bulk's_per_fOhm_m2": 0.502, "over_the_bulk's": 0.594, "over_the_bare_film's": 0.669, "quanta_with_the_chemical_potential_shifted_by_eV": {"-0.2": 4.9, "-0.1": 4.69, "+0.1": 4.87, "+0.2": 4.71}, "conductivity_over_the_bulk's_if_all_states_had_one_lifetime": 0.294}}, "density_of_states_at_the_chemical_potential_per_eV_and_atom_of_the_conductor": 0.261, "the_bulk's_density_of_states": 0.248, "mean_of_the_two_faces'_work_functions_eV": 4.74, "adsorption_energy_eV_per_atom": -1.14}, "PBEsol": {"lengths_scaled_by": 0.9976, "ballistic_conductance_along": {"[100]": {"in_quanta_of_2e2_over_h_per_nm_of_width": 6.79, "per_area_of_the_cross_section_per_fOhm_m2": 0.451, "the_bulk's_per_fOhm_m2": 0.654, "over_the_bulk's": 0.69, "over_the_bare_film's": 0.752, "quanta_with_the_chemical_potential_shifted_by_eV": {"-0.2": 7.01, "-0.1": 6.94, "+0.1": 7.42, "+0.2": 7.88}, "conductivity_over_the_bulk's_if_all_states_had_one_lifetime": 0.44}, "[001]": {"in_quanta_of_2e2_over_h_per_nm_of_width": 4.5, "per_area_of_the_cross_section_per_fOhm_m2": 0.299, "the_bulk's_per_fOhm_m2": 0.511, "over_the_bulk's": 0.585, "over_the_bare_film's": 0.655, "quanta_with_the_chemical_potential_shifted_by_eV": {"-0.2": 5.03, "-0.1": 4.7, "+0.1": 4.95, "+0.2": 4.83}, "conductivity_over_the_bulk's_if_all_states_had_one_lifetime": 0.289}}, "density_of_states_at_the_chemical_potential_per_eV_and_atom_of_the_conductor": 0.273, "the_bulk's_density_of_states": 0.258, "mean_of_the_two_faces'_work_functions_eV": 4.76, "adsorption_energy_eV_per_atom": -1.16}, "RPBE": {"lengths_scaled_by": 1.0158, "ballistic_conductance_along": {"[100]": {"in_quanta_of_2e2_over_h_per_nm_of_width": 6.66, "per_area_of_the_cross_section_per_fOhm_m2": 0.435, "the_bulk's_per_fOhm_m2": 0.637, "over_the_bulk's": 0.682, "over_the_bare_film's": 0.746, "quanta_with_the_chemical_potential_shifted_by_eV": {"-0.2": 6.85, "-0.1": 6.73, "+0.1": 7.2, "+0.2": 7.78}, "conductivity_over_the_bulk's_if_all_states_had_one_lifetime": 0.432}, "[001]": {"in_quanta_of_2e2_over_h_per_nm_of_width": 4.32, "per_area_of_the_cross_section_per_fOhm_m2": 0.282, "the_bulk's_per_fOhm_m2": 0.49, "over_the_bulk's": 0.576, "over_the_bare_film's": 0.635, "quanta_with_the_chemical_potential_shifted_by_eV": {"-0.2": 5.27, "-0.1": 4.59, "+0.1": 5.15, "+0.2": 5.23}, "conductivity_over_the_bulk's_if_all_states_had_one_lifetime": 0.296}}, "density_of_states_at_the_chemical_potential_per_eV_and_atom_of_the_conductor": 0.291, "the_bulk's_density_of_states": 0.276, "mean_of_the_two_faces'_work_functions_eV": 4.58, "adsorption_energy_eV_per_atom": -0.6}}, "agreement_on_the_conductance_per_area": {"[100]": {"range_across_methods_as_percent_of_their_mean": 4, "it_is": "below the bulk's in every method"}, "[001]": {"range_across_methods_as_percent_of_their_mean": 6, "it_is": "below the bulk's in every method"}}, "inside_the_film": {"about": "In r²SCAN. The shares of the conductance along [100] weigh each state by its projections on the atoms' spheres, which favour d orbitals.", "layers": 7, "spacings_of_the_top_layers_in_the_bulk_and_here_A": [[1.669, 1.629], [1.669, 1.664], [1.669, 1.661]], "the_cover": {"atoms_per_nm2": 3.5, "height_over_the_conductor's_highest_atom_A": 0.42, "bonds_within_1.25_times_its_shortest_A": {"Si": [1.73, 1.77], "Ni": [2.06]}, "percent_of_the_conductance": 1.1}, "percent_of_the_conductance_by_layer_from_the_top": [["Ni2Si2", 11.8], ["Ni2Si2", 12.4], ["Ni2Si2", 13.4], ["Ni2Si2", 12.7], ["Ni2Si2", 13.6], ["Ni2Si2", 15.1], ["Ni2Si2", 19.9]]}, "structure_in_r²SCAN": {"repeat_A": [[5.1166, 0.0, 0.0], [0.0, 5.5713, 0.0]], "currents'_directions": {"[100]": [1.0, 0.0, 0.0], "[001]": [0.0, -1.0, 0.0]}, "atoms_A": [["Si", 3.489, -2.396, 7.568], ["Si", 0.908, -0.378, 7.584], ["Ni", 2.649, 1.057, 7.647], ["Ni", 0.09, -3.837, 7.66], ["Si", 4.203, 0.468, 9.188], ["Si", 1.659, -3.246, 9.179], ["Ni", 5.105, -1.719, 9.204], ["Ni", 2.544, -1.064, 9.176], ["Si", 3.485, -2.326, 10.84], ["Si", 0.944, -0.445, 10.837], ["Ni", 2.623, 1.056, 10.881], ["Ni", 0.065, -3.833, 10.877], ["Si", 4.222, 0.449, 12.516], ["Si", 1.672, -3.225, 12.527], ["Ni", 5.09, -1.725, 12.488], ["Ni", 2.533, -1.048, 12.521], ["Si", 3.505, -2.292, 14.2], ["Si", 0.942, -0.455, 14.173], ["Ni", 2.63, 1.056, 14.179], ["Ni", 0.055, -3.828, 14.143], ["Si", 4.241, 0.486, 15.854], ["Si", 1.655, -3.237, 15.775], ["Ni", 5.1, -1.699, 15.79], ["Ni", 2.534, -1.059, 15.933], ["Si", 3.468, -2.325, 17.573], ["Si", 0.891, -0.426, 17.527], ["Ni", 2.66, 1.123, 17.353], ["Ni", 0.152, -3.84, 17.415], ["N", -0.032, 3.704, 17.988]]}, "run_times": ["r²SCAN relaxation of a bulk crystal, in VASP, 2 runs (8 atoms): 88 to 351 s each on 16 vCPUs (AMD EPYC).", "r²SCAN bands of a bulk crystal, in VASP (8 atoms): 718 s on 32 vCPUs (AMD EPYC).", "PBEsol relaxation of a bulk crystal, in VASP, which ended unfinished (8 atoms): 273 s on 16 vCPUs (AMD EPYC).", "PBEsol relaxation of a bulk crystal, in VASP (8 atoms): 122 s on 16 vCPUs (AMD EPYC).", "PBEsol bands of a bulk crystal, in VASP (8 atoms): 364 s on 32 vCPUs (AMD EPYC).", "RPBE relaxation of a bulk crystal, in VASP, which ended unfinished (8 atoms): 314 s on 16 vCPUs (AMD EPYC).", "RPBE relaxation of a bulk crystal, in VASP (8 atoms): 87 s on 16 vCPUs (AMD EPYC).", "RPBE bands of a bulk crystal, in VASP (8 atoms): 421 s on 32 vCPUs (AMD EPYC).", "PBEsol relaxation of a film, in VASP, 9 runs (28 to 29 atoms): 216 to 2,351 s each on 32 vCPUs (AMD EPYC, Intel Xeon).", "r²SCAN relaxation of a film, in VASP, 2 runs (28 to 29 atoms): 630 to 2,896 s each on 32 vCPUs (AMD EPYC).", "r²SCAN single point of a film, in VASP, 5 runs (28 to 29 atoms): 1,008 to 2,047 s each on 32 vCPUs (AMD EPYC, Intel Xeon).", "r²SCAN bands of a film, in VASP, 2 runs (28 to 29 atoms): 1,847 to 5,085 s each on 32 vCPUs (Intel Xeon).", "r²SCAN single point of a bulk crystal, in VASP (8 atoms): 231 s on 16 vCPUs (AMD EPYC).", "PBEsol bands of a film, in VASP, 2 runs (28 to 29 atoms): 758 to 2,374 s each on 32 vCPUs (AMD EPYC, Intel Xeon).", "PBEsol single point of a bulk crystal, in VASP (8 atoms): 307 s on 16 vCPUs (AMD EPYC).", "RPBE bands of a film, in VASP, 2 runs (28 to 29 atoms): 1,092 to 3,126 s each on 32 vCPUs (AMD EPYC).", "RPBE single point of a bulk crystal, in VASP (8 atoms): 152 s on 16 vCPUs (AMD EPYC).", "PBEsol relaxation of a film, in VASP, which ended unfinished, 3 runs (29 atoms): 2,092 to 3,856 s each on 32 vCPUs (AMD EPYC, Intel Xeon).", "r²SCAN relaxation of a molecule, in VASP, 2 runs (2 atoms): 21 to 35 s each on 16 vCPUs (AMD EPYC).", "r²SCAN single point of a molecule, in VASP (2 atoms): 20 s on 16 vCPUs (AMD EPYC).", "PBEsol single point of a film, in VASP (28 atoms): 309 s on 32 vCPUs (AMD EPYC).", "PBEsol relaxation of a molecule, in VASP, 2 runs (2 atoms): 8 to 25 s each on 16 vCPUs (AMD EPYC, Intel Xeon).", "PBEsol single point of a molecule, in VASP (2 atoms): 11 s on 16 vCPUs (AMD EPYC).", "RPBE single point of a film, in VASP (28 atoms): 520 s on 32 vCPUs (AMD EPYC).", "RPBE relaxation of a molecule, in VASP, 2 runs (2 atoms): 7 to 18 s each on 16 vCPUs (AMD EPYC, Intel Xeon).", "RPBE single point of a molecule, in VASP (2 atoms): 19 s on 16 vCPUs (AMD EPYC)."]}